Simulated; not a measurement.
{"formula": "Co3(BO3)(PO4)", "space_group": "Cm", "property": "band gap and magnetic moments under pressure", "method": {"name": "r²SCAN+U (U = 2.3 eV on Co), from cells of slightly less and more volume with the shape and atoms relaxed, at 0 K", "program": "dft", "known_error": "In our tests of r²SCAN on nine mostly stiff crystals without moments, the gap's dE/d ln V was on average 1.0 eV from the measured one and its dE/dP 7 meV per GPa, though a soft crystal's error per GPa can be many times that, and those tests say nothing of a magnet's slopes."}, "notes": ["The remaining notes are on the crystal's structure and ground state.", "In our tests on oxides, the gap in r²SCAN with a U missed measured ones by 0.5 eV on average, and was about as often too wide as too narrow.", "r²SCAN+U can choose the wrong magnetic order, or give one to a crystal that really has none."], "structure": {"cell": {"a": 9.823, "b": 12.694, "c": 4.899, "beta": 119.7}, "sites": [["Co", "4b", 0, 0.1106, 0], ["Co", "4b", 0.0176, 0.3578, 0.0544], ["Co", "4b", 0.1921, 0.2457, 0.693], ["B", "4b", 0.3593, 0.2829, 0.3561], ["P", "2a", 0.1898, 0, 0.693], ["P", "2a", 0.6527, 0, 0.7145], ["O", "2a", 0.044, 0, 0.7344], ["O", "2a", 0.1403, 0, 0.3417], ["O", "2a", 0.5669, 0, 0.9072], ["O", "2a", 0.8315, 0, 0.9358], ["O", "4b", 0.1061, 0.4002, 0.5111], ["O", "4b", 0.209, 0.2797, 0.1096], ["O", "4b", 0.2864, 0.0997, 0.8502], ["O", "4b", 0.3888, 0.2781, 0.6622], ["O", "4b", 0.4845, 0.2858, 0.3001]], "relaxed_in": "r²SCAN+U (U = 2.3 eV on Co)", "starting_structure": "a measured one from the Crystallography Open Database"}, "values": {"gap_slope_with_pressure_meV_per_GPa": -21.3, "gap_slope_with_log_volume_eV": 2.3, "least_direct_gap_slope_with_log_volume_eV": 2.23, "log_moment_slope_with_log_volume": 0.05, "hydrostatic_bulk_modulus_GPa": 108}, "ground_state": {"method": "r²SCAN+U", "program": "dft", "energy_above_hull_meV_per_atom": 5, "band_gap_eV": 3.44, "magnetic_order": "antiferromagnetic"}, "notes_on_the_results": {"notes": ["With 2% less and more volume (steps of 0.02 in ln V), and the shape and atoms relaxed, in the same magnetic order, the pressure changes by +2.26 and −2.07 GPa, which is a bulk modulus of 108 GPa. Each 1% of volume changes a by 0.36%, b by 0.35% and c by 0.32%, and the angles too.", "The r²SCAN+U gap changes by −48 meV when squeezed and by +44 meV when stretched, so dE/d ln V is 2.30 eV and dE/dP is −21.3 meV per GPa.", "The least direct gap changes by −46 meV when squeezed and by +43 meV when stretched, so its dE/d ln V is 2.23 eV and its dE/dP is −20.6 meV per GPa.", "The integral of the spin density's size, which is 0.73 μB per atom, changes by −0.10% when squeezed and by +0.09% when stretched, so d ln m/d ln V is 0.05."]}, "run_times": {"this_property": ["r²SCAN+U relaxation in a fixed cell, 9 runs (48 atoms, 84 k-points, spin-polarised): from 3.6 min (3 steps) to 7.1 min (6 steps) on 16 vCPUs (AMD EPYC), summing to 43 min.", "r²SCAN+U single point with band energies, 3 runs (48 atoms, 84 k-points, bands at 37 k-points, spin-polarised): 2.0 to 2.2 min each on 16 vCPUs (AMD EPYC), summing to 6.2 min.", "Together these used 13 vCPU-hours."]}}